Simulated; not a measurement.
{"formula": "PdSb2O6", "space_group": "P-31m", "property": "band gap", "method": {"name": "HSE06, without phonons or spin–orbit coupling", "program": "dft", "known_error": "In our one test on a magnet of a 4d or 5d metal HSE06's gap was about 2 eV wider than the measured one, and in 44 magnetic insulators of 3d metals it missed by 0.7 eV on average."}, "notes": ["Whether the gap is direct is judged in the zone of the magnetic cell, which is twice as large as the crystal's primitive cell and folds its bands.", "Excitations within a partly filled d shell can absorb light far below this gap.", "Spin–orbit coupling, which is left out, may change this gap.", "The remaining notes are on the crystal's structure and ground state.", "r²SCAN can choose the wrong magnetic order, or give one to a crystal that really has none."], "structure": {"cell": {"a": 5.254, "c": 4.631}, "sites": [["Pd", "1a", 0, 0, 0], ["Sb", "2d", "1/3", "2/3", 0.5], ["O", "6k", 0.3616, 0, 0.2691]], "relaxed_in": "r²SCAN", "starting_structure": "a calculated one, made by putting other elements into a structure from the Materials Project or the Crystallography Open Database and relaxing it with the learned potential PET-OMat"}, "values": {"band_gap_eV": 3.13, "gap_type": "indirect", "least_direct_gap_eV": 3.18, "band_gap_with_spin_orbit_eV": null}, "ground_state": {"method": "r²SCAN", "program": "dft", "energy_above_hull_meV_per_atom": 15, "band_gap_eV": 1.86, "band_gap_with_spin_orbit_eV": 1.82, "magnetic_order": "antiferromagnetic"}, "notes_on_the_results": {"notes": ["HSE06 with spin–orbit coupling isn't set up here for magnets. The change that the coupling makes in r²SCAN would leave a gap of 3.10 eV, but what it does to this partly filled shell there needn't hold in HSE06.", "The remaining notes are on the crystal's structure and ground state.", "The crystal lies 15 meV per atom above another structure of this formula, one built by analogy with a form of NiSb₂O₆, in space group P4_2/mnm."]}, "run_times": {"this_property": ["HSE06 single point with band energies (18 atoms, 48 k-points, bands at 5 k-points, spin-polarised): 29 s on 16 vCPUs (AMD EPYC)."]}}